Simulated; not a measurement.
{"formula": "Y2PtGa", "space_group": "P4/mmm", "property": "Bader charges", "method": {"name": "r²SCAN, with Bader's analysis of the density", "program": "our DFT code", "known_error": "In our tests on over 100 crystals, our DFT code's and VASP's mean charges of an element differed by 0.01 e in the median, and by about 0.3 e at most, in perchlorates, where our DFT code's match a calculation with all the electrons."}, "notes": ["A Bader charge is not an oxidation state: in a salt it's usually smaller, and in an alloy it also counts how the atoms share the space.", "Our own script averages the atoms' charges, and gives any maximum of the density on a bond between two like atoms of a non-metal or metalloid to those atoms.", "Electrons between the atoms, as in an electride, count as an atom's unless the density has a maximum there.", "The values leave out spin–orbit coupling."], "structure": {"cell": {"a": 3.545, "c": 7.001}, "sites": [["Y", "2g", 0, 0, 0.2396], ["Pt", "1c", 0.5, 0.5, 0], ["Ga", "1d", 0.5, 0.5, 0.5]], "relaxed_in": "r²SCAN", "starting_structure": "a calculated one from the Alexandria database"}, "values": {"mean_charges_e": {"Y": 1.64, "Pt": -1.95, "Ga": -1.32}, "mean_basin_volumes_Å3": {"Y": 15.6, "Pt": 29.3, "Ga": 27.4}}, "ground_state": {"method": "r²SCAN", "program": "our DFT code", "energy_above_hull_meV_per_atom": 92, "magnetic_order": "none"}, "notes_on_the_results": {"notes": ["The remaining notes are on the crystal's structure and ground state.", "Another structure of this formula, one from Alexandria in space group P2_1/m, lies 64 meV per atom below the crystal."]}, "run_times": {"this_property": ["Our DFT code, r²SCAN single point with Bader charges (4 atoms, 2,366 k-points): 29 s on 4 vCPUs (Intel Xeon)."]}}